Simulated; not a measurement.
{"material": "amorphous Ge₈S₈₃Te₉", "nominal_atomic_percent": {"Ge": 8.0, "S": 83.0, "Te": 9.0}, "how_its_cells_were_made": "A learned potential (a NEP) cooled 6 melts of about 100 atoms (starting temperature 1200 K) at 0.7 K/ps, under 0.3 GPa, and another, PET-MAD, annealed them. VASP, in r²SCAN+rVV10 without spin, then relaxed each glass's atoms and volume at 0 K. The melts were cooled under a load, which was chosen to bring six trial glasses near their measured densities. So fast a quench leaves more disorder than a real glass has, and the composition may really crystallise or unmix.", "cell": "Number 2 of 6. One cell's values scatter about the glass's.", "atoms_in_the_cell": {"Ge": 8, "S": 83, "Te": 9}, "structure": {"method": "A learned potential's quench, last relaxed in r²SCAN+rVV10 by our DFT code.", "cubic_cell_side_angstrom": 14.048, "positions_angstrom": {"Ge": [[3.95, 5.75, 8.19], [4.9, 0.88, 8.23], [6.9, 9.54, 11.61], [0.77, 4.75, 7.28], [2.36, 7.52, 1.63], [13.01, 13.71, 0.13], [0.9, 5.28, 13.73], [0.15, 13.57, 3.4]], "S": [[10.89, 3.4, 11.05], [3.86, 1.79, 1.7], [0.74, 1.16, 0.56], [8.06, 10.48, 13.37], [4.05, 2.31, 3.65], [10.04, 13.3, 12.59], [1.76, 7.33, 13.56], [1.64, 10.41, 13.46], [8.13, 5.99, 4.75], [5.5, 7.31, 7.67], [12.43, 13.72, 4.78], [13.42, 6.35, 7.66], [5.73, 1.55, 0.86], [13.11, 7.61, 1.97], [7.9, 13.72, 3.66], [11.14, 11.34, 10.48], [4.12, 5.11, 12.63], [12.94, 5.2, 12.91], [4.73, 9.31, 12.15], [0.68, 8.41, 2.89], [12.6, 2.16, 10.79], [7.8, 3.49, 3.35], [11.21, 13.28, 9.81], [10.26, 4.98, 7.12], [3.93, 11.02, 11.29], [5.34, 0.85, 10.44], [1.02, 3.5, 9.17], [12.4, 3.74, 4.97], [12.12, 9.25, 0.95], [13.66, 12.21, 1.77], [4.13, 9.73, 3.34], [5.97, 12.06, 1.47], [2.81, 5.13, 6.39], [8.93, 0.7, 7.57], [9.92, 6.04, 4.11], [11.91, 13.43, 7.91], [4.35, 8.58, 1.67], [13.37, 2.3, 8.91], [9.77, 13.61, 2.59], [10.16, 13.39, 6.7], [0.79, 4.78, 1.89], [5.65, 3.83, 12.48], [6.08, 13.19, 7.46], [11.13, 0.72, 3.56], [0.58, 1.55, 2.55], [4.54, 0.5, 4.64], [7.69, 13.55, 8.7], [2.72, 6.33, 9.9], [10.03, 7.9, 9.29], [7.92, 7.53, 11.82], [3.46, 1.53, 10.97], [2.3, 0.15, 10.01], [7.11, 11.91, 3.22], [8.3, 7.02, 9.85], [8.82, 5.77, 0.4], [9.29, 7.66, 1.01], [3.46, 13.02, 3.89], [0.67, 11.2, 9.64], [7.25, 12.28, 13.93], [10.91, 3.14, 6.23], [3.69, 8.13, 4.68], [5.62, 2.81, 7.3], [6.41, 3.42, 0.34], [11.1, 12.33, 14.0], [2.64, 8.94, 6.17], [13.91, 13.4, 12.11], [2.35, 3.94, 12.69], [11.88, 9.93, 7.38], [9.29, 2.24, 11.35], [10.19, 4.42, 1.01], [7.0, 10.29, 9.58], [13.79, 8.05, 10.94], [2.69, 5.42, 2.36], [10.87, 8.28, 13.77], [1.65, 12.77, 4.87], [11.86, 1.74, 0.06], [0.16, 3.18, 5.74], [4.04, 12.5, 12.62], [2.68, 0.62, 8.01], [5.38, 4.11, 8.88], [2.47, 12.06, 0.01], [9.68, 3.64, 3.02], [8.32, 5.06, 6.86]], "Te": [[4.44, 9.43, 7.9], [1.76, 8.65, 9.53], [13.6, 11.07, 11.67], [13.14, 5.85, 10.4], [9.56, 10.18, 8.31], [11.82, 8.47, 5.49], [10.03, 10.07, 4.16], [9.54, 1.39, 13.76], [8.08, 9.52, 5.98]]}}, "density": {"method": "The volume that VASP's r²SCAN+rVV10 gave after the learned potential's quench.", "known_error": "It was about 4% under the measured density in 32 chalcogenide glasses and films.", "g_per_cm3": 2.63}, "thermal_conductivity": {"method": "Calculated by the harmonic theory of Allen and Feldman, in r²SCAN+rVV10 without spin, by our plane-wave PAW DFT code. That relaxed the cell's atoms again at its volume, to 0.003 eV/Å, and found its force constants by perturbation theory, at 300 eV and Γ. They were interpolated to 4×4×4 wavevectors. The long-ranged forces of the Born charges are left out in this cell, where the filled and empty levels at that k-point, which may be a defect's, lie within 0.5 eV, and the levels there are smeared by 0.05 eV. A mode's diffusivity sums its couplings to the others by the heat flux, and we gave that sum's delta function a Gaussian's standard deviation of 0.59 meV, which is four spacings of the lower half of the modes. The modes have Bose–Einstein statistics, and the structure is frozen at every temperature. Anharmonicity, the long free paths of sound waves, any electrons' heat and a film's interfaces are left out.", "known_error": "It usually reads low, and it failed its check on changes. For about 35 chalcogenide glasses and films at room temperature, it gave a median of about 0.75 of the measured value, and 0.6 to 1.15 for eight in ten. Most bulk selenides read about 0.7, as did Ge₂Sb₂Te₅, the best-measured film, while one laboratory's films and two Te-rich glasses mostly read high. It followed the changes among bulk Ge–Ga–Se glasses, but among like tellurides it did worse than assuming none. Other temperatures are unchecked, and many such glasses soften or crystallise below 600 K.", "cautions": ["Some of these results are doubtful; see the notes after them."], "at_300_k_w_per_m_k": 0.148, "along_x_y_and_z_at_300_k_w_per_m_k": [0.152, 0.147, 0.146], "by_temperature_w_per_m_k": {"100 K": 0.133, "150 K": 0.141, "200 K": 0.145, "250 K": 0.147, "300 K": 0.148, "400 K": 0.15, "500 K": 0.15, "600 K": 0.151}, "notes_on_the_results": {"cautions": ["In this cell, some interpolated modes away from Γ are imaginary, and are left out."]}}, "run_times": ["r²SCAN+rVV10 relaxation, perturbation theory and Allen–Feldman sums in our DFT code (100 atoms): 439 s on 16 vCPUs (AMD EPYC)."]}